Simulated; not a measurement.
{"formula": "Pt3Al2", "space_group": "I4/mmm", "property": "relaxed structure and formation energy", "method": {"name": "r²SCAN", "program": "our DFT code", "known_error": "On alloys and other crystals with few anions or none in our tests, it missed measured formation enthalpies by 0.05 eV per atom and volumes by 1.5% on average. Its competing phases and elements may have used any of our builds. Put on one zero, their energies agreed within 0.13 meV per atom in nine of ten, but about one magnetic run in fifty ended in another state."}, "notes": ["DFT took every step of the relaxation. No distortion of lower symmetry was looked for, except any that an order of spins or orbitals brings, so the crystal may be unstable against one.", "The values with spin–orbit coupling rest on a further run, with no atom moved. All the others leave it out. In our tests on six compounds, our DFT code and VASP differed by 0.01 eV per atom on average in the coupling's effect on the formation energy.", "The hull is built from a list of measured and predicted phases of these elements, in the same method. Most of those were relaxed by a learned potential and then loosely by DFT, which in a few left the potential's cell as it was.", "In our tests the cohesive energies of 22 transition metals missed by 0.4 eV per atom on average, and a compound carries its elements' errors in proportion.", "The states at the Fermi level are averaged over about 0.1 eV.", "A label such as Pt1 counts that element's sites, in the structure's order.", "The formation energy is relative to fcc Pt and fcc Al."], "caution": "Some of these results are doubtful; see the notes after them.", "structure": {"cell": {"a": 3.062, "c": 15.572}, "sites": [["Pt", "2a", 0, 0, 0], ["Pt", "4e", 0, 0, 0.1857], ["Al", "4e", 0, 0, 0.3986]], "relaxed_in": "r²SCAN", "before_relaxation": {"source": "a calculated one from the Alexandria database", "space_group": "I4/mmm", "cell": {"a": 3.106, "c": 15.494}, "sites": [["Pt", "2a", 0, 0, 0], ["Pt", "4e", 0, 0, 0.186], ["Al", "4e", 0, 0, 0.3981]]}}, "values": {"formation_energy_eV_per_atom": -0.914, "energy_above_hull_meV_per_atom": 76, "cohesive_energy_eV_per_atom": 5.76, "band_gap_eV": 0.0, "states_at_fermi_level_per_eV_per_atom": 0.32, "unenhanced_sommerfeld_coefficient_mJ_per_K2_per_mol_of_atoms": 0.75, "density_g_per_cm3": 14.54, "volume_Å3_per_atom": 14.6, "magnetic_order": "none", "formation_energy_with_spin_orbit_eV_per_atom": -0.871, "band_gap_with_spin_orbit_eV": 0.0, "states_at_fermi_level_with_spin_orbit_per_eV_per_atom": 0.33, "dimensions_of_bonding": 3, "is_polar": false, "nearest_neighbours_Å": {"Pt–Al": 2.53}, "neighbours": {"Pt1": "8 Al at 2.68 Å and 6 Pt (2 at 2.89 and 4 at 3.06 Å)", "Pt2": "4 Al at 2.53 Å and 9 Pt (1 at 2.89, 4 at 2.95 and 4 at 3.06 Å)", "Al": "8 Pt (4 at 2.53 and 4 at 2.68 Å)"}, "shortest_distances_of_other_pairs_Å": {"Al–Al": 3.06}, "lowest_mixture_of_other_formulas": [{"formula": "Pt5Al3", "space_group": "Pbam", "share_of_atoms": 0.8, "formation_energy_eV_per_atom": -0.96, "structure_is_from": "the Materials Project"}, {"formula": "PtAl", "space_group": "P2_13", "share_of_atoms": 0.2, "formation_energy_eV_per_atom": -1.11, "structure_is_from": "the Materials Project"}], "energy_above_that_mixture_meV_per_atom": 76, "lower_form_from_a_second_start": {"space_group": "I4/mmm", "cell": {"a": 2.849, "c": 17.9}, "sites": [["Pt", "2a", 0, 0, 0], ["Pt", "4e", 0, 0, 0.1885], ["Al", "4e", 0, 0, 0.3992]]}}, "notes_on_the_results": {"notes": ["Started from a learned potential's guess instead, DFT relaxes the crystal into another form, with space group I4/mmm and 14.53 Å³ per atom, which is 14 meV per atom lower.", "Neighbours in that form: Pt1 has 8 Al at 2.71 Å and 4 Pt at 2.85 Å [cuboctahedron]. Pt2 has 4 Al at 2.55 Å and 8 Pt (4 at 2.85 and 4 at 2.98 Å). Al has 8 Pt (4 at 2.55 and 4 at 2.71 Å) and 4 Al at 2.85 Å [cuboctahedron].", "The other values and the later notes are of the crystal, and not of that form.", "Another structure of this formula, one built by analogy with a form of Pt₃In₂, in space group P6_3/mmc, lies 13 meV per atom below the crystal. That structure has a formation energy of −0.927 eV per atom and 16.5 Å³ per atom, and is listed with 20 atoms in its primitive cell. On its own mesh of k-points, that structure's gap is zero in r²SCAN.", "No lower state came from starting with parallel spins."]}, "run_times": {"relaxation_and_ground_state": ["The learned potential PET-MAD, first guess at the structure, which DFT may not use (5 atoms): 12 s on 4 vCPUs (Intel Xeon).", "Our DFT code, r²SCAN single point, 10 runs (5 atoms): from 2 s (128 k-points, spin-polarised) to 9 s (512 k-points, spin-polarised, light settings) on 4 vCPUs, summing to 55 s.", "Our DFT code, r²SCAN relaxation, 4 runs (5 atoms, 5 steps): from 5 s (243 k-points) to 22 s (1,152 k-points) on 4 vCPUs, summing to 46 s.", "Our DFT code, r²SCAN single point with band energies (5 atoms, 675 k-points, bands at 255 k-points): 8 s on 4 vCPUs (AMD EPYC 9R45).", "Our DFT code, r²SCAN single point with density of states (5 atoms, 288 k-points, 2,304-point k-mesh for the density of states): 8 s on 4 vCPUs (AMD EPYC).", "Our DFT code, r²SCAN+SOC single point with density of states (5 atoms, 288 k-points, 2,304-point k-mesh for the density of states): 19 s on 4 vCPUs (AMD EPYC).", "Together these used 9.9 vCPU-minutes."]}}